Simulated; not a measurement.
{"formula": "NaGd(SeO4)2", "space_group": "P-1", "property": "electric field gradients and quadrupole couplings", "method": {"name": "r²SCAN", "program": "dft", "known_error": "In our tests on 74 crystals, none a known magnet or with a U, 83 quadrupole couplings lay typically 10% from the measured ones, but small ones can be far off, and in four salts with nearly degenerate d orbitals Fe's Mössbauer splittings were mostly 1.6 to 3 times too large."}, "notes": ["The gradients are for atoms at rest. Vzz is the tensor's principal value of largest size. A coupling is the size of eQVzz/h, for the isotope's tabulated quadrupole moment Q (Stone, IAEA, INDC(NDS)-0833, 2021). A site's number counts its element's sites in the structure's order.", "Spin–orbit coupling is left out, which can move the gradients at and beside Gd. In our tests it moved some heavy elements' by next to nothing, and Bi's in Bi₂Se₃ by over half.", "The gradient at Gd is less sure than the known error says: in our tests on three metals, Gd's was 0.4 to 1.6 times the measured one.", "The gradients are those of the magnetic state, whose order, uneven filling of the orbitals or slight distortion can give a site a gradient or an asymmetry that the structure's symmetry forbids. Where it makes a site's atoms differ, the largest is given. An NQR line leaves out the hyperfine field of that order, which would split it.", "The remaining notes are on the crystal's structure and ground state.", "The gap in r²SCAN is typically 20 to 30% too narrow, by our tests.", "r²SCAN can choose the wrong magnetic order, or give one to a crystal that really has none."], "caution": "Some of these results are doubtful; see the notes after them.", "values": {"sites": {"Na": {"Vzz_1e21_V_per_m2": 1.2, "asymmetry": 0.29, "Vzz_axis": "at 76° to its shortest bond (to O)", "isotope": "23Na", "quadrupole_coupling_size_MHz": 3.02, "highest_NQR_line_MHz": 1.53}, "Gd": {"Vzz_1e21_V_per_m2": 15.2, "asymmetry": 0.65, "isotope": "155Gd", "quadrupole_coupling_size_MHz": 466, "highest_NQR_line_MHz": 249}, "Se1": {"Vzz_1e21_V_per_m2": -4.43, "asymmetry": 0.86}, "Se2": {"Vzz_1e21_V_per_m2": 1.86, "asymmetry": 0.87}, "O1": {"Vzz_1e21_V_per_m2": 16.6, "asymmetry": 0.06, "isotope": "17O", "quadrupole_coupling_size_MHz": 10.2, "highest_NQR_line_MHz": 3.07}, "O2": {"Vzz_1e21_V_per_m2": 16.7, "asymmetry": 0.04, "isotope": "17O", "quadrupole_coupling_size_MHz": 10.4, "highest_NQR_line_MHz": 3.11}, "O3": {"Vzz_1e21_V_per_m2": 17.4, "asymmetry": 0.11, "isotope": "17O", "quadrupole_coupling_size_MHz": 10.8, "highest_NQR_line_MHz": 3.22}, "O4": {"Vzz_1e21_V_per_m2": 17.4, "asymmetry": 0.14, "isotope": "17O", "quadrupole_coupling_size_MHz": 10.8, "highest_NQR_line_MHz": 3.22}, "O5": {"Vzz_1e21_V_per_m2": 17.5, "asymmetry": 0.18, "isotope": "17O", "quadrupole_coupling_size_MHz": 10.8, "highest_NQR_line_MHz": 3.22}, "O6": {"Vzz_1e21_V_per_m2": 16.0, "asymmetry": 0.19, "isotope": "17O", "quadrupole_coupling_size_MHz": 9.9, "highest_NQR_line_MHz": 2.95}, "O7": {"Vzz_1e21_V_per_m2": 17.2, "asymmetry": 0.12, "isotope": "17O", "quadrupole_coupling_size_MHz": 10.7, "highest_NQR_line_MHz": 3.19}, "O8": {"Vzz_1e21_V_per_m2": 17.5, "asymmetry": 0.14, "isotope": "17O", "quadrupole_coupling_size_MHz": 10.9, "highest_NQR_line_MHz": 3.24}}}, "structure": {"cell": {"a": 6.567, "b": 6.985, "c": 7.245, "alpha": 80.31, "beta": 83.49, "gamma": 89.48}, "sites": [["Na", "2i", 0.072, 0.1901, 0.2262], ["Gd", "2i", 0.3499, 0.6917, 0.3073], ["Se", "2i", 0.133, 0.3123, 0.7174], ["Se", "2i", 0.4301, 0.7834, 0.7907], ["O", "2i", 0.0085, 0.8549, 0.3452], ["O", "2i", 0.0362, 0.5135, 0.2706], ["O", "2i", 0.2469, 0.2382, 0.9043], ["O", "2i", 0.2841, 0.7852, 0.6206], ["O", "2i", 0.2787, 0.7895, 0.9865], ["O", "2i", 0.3288, 0.3851, 0.5537], ["O", "2i", 0.4115, 0.0292, 0.2595], ["O", "2i", 0.4291, 0.4112, 0.1838]], "relaxed_in": "r²SCAN", "starting_structure": "a guess, made by putting other elements into another crystal's structure, and relaxing or resizing it with learned potentials"}, "ground_state": {"method": "r²SCAN", "program": "dft", "energy_above_hull_meV_per_atom": 0, "magnetic_order": "ferromagnetic", "kind_of_order_is_decided_in_this_method": false}, "notes_on_the_results": {"notes": ["Where the asymmetry is near 1, Vzz's sign and axis say little.", "The remaining notes are on the crystal's structure and ground state.", "The magnetic order is undecided, since the lowest states are too close to rank with confidence."]}, "run_times": {"this_property": ["r²SCAN single point with electric field gradients (24 atoms, 120 k-points, spin-polarised): 1.7 min on 16 vCPUs (Intel Xeon)."]}}